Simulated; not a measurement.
{"formula": "Al2GeS", "space_group": "I-42d", "property": "effective masses", "method": {"name": "r²SCAN without spin–orbit coupling or phonons, as the bare bands' conductivity masses, averaged over each edge's carriers at 300 K", "program": "The DFT code and BoltzTraP2 26.3.1", "known_error": "In our tests against HSE06 with spin–orbit coupling, r²SCAN's mean masses were 8% off for the electrons of 12 semiconductors and 13% off for the holes of nine, which were mostly too light."}, "notes": ["A carrier's mass is the harmonic mean over directions.", "The distance to the next band is the least at one k-point, among the states within 0.1 eV of the edge.", "Coordinates of k are in the reciprocal axes of the conventional cell.", "The remaining notes are on the crystal's structure and ground state.", "The gap in r²SCAN is typically 20 to 30% too narrow, by our tests."], "values": {"electron_mass_mₑ": 0.39, "electron_masses_by_direction_mₑ": {"in the ab plane": 0.43, "along c": 0.33}, "electron_density_of_states_mass_mₑ": 0.57, "effective_density_of_conduction_states_at_300_K_per_cm3": 1.1e+19, "conduction_bottom_at": "near k = (0, 0, 0.92)", "distance_to_the_next_conduction_band_eV": 0.0, "hole_mass_mₑ": 0.69, "hole_masses_by_direction_mₑ": {"in the ab plane": 0.71, "along c": 0.64}, "hole_density_of_states_mass_mₑ": 2.1, "effective_density_of_valence_states_at_300_K_per_cm3": 7.6e+19, "valence_top_at": "near k = (0.34, 0.34, 0)", "distance_to_the_next_valence_band_eV": 0.0}, "structure": {"cell": {"a": 5.563, "c": 11.317}, "sites": [["Al", "8d", 0.2485, 0.25, 0.125], ["Ge", "4a", 0, 0, 0], ["S", "4b", 0, 0, 0.5]], "relaxed_in": "r²SCAN", "starting_structure": "a calculated one from the Alexandria database"}, "ground_state": {"method": "r²SCAN", "program": "dft", "energy_above_hull_meV_per_atom": 41, "magnetic_order": "none"}, "run_times": {"this_property": ["r²SCAN single point with band energies, 2 runs (8 atoms, 75 k-points): 5 s (bands at 1 k-point) and 8 s (bands at 38 k-points) on 4 vCPUs (AMD EPYC).", "r²SCAN single point with band energies, 5 runs (8 atoms, 75 k-points): from 7 s (bands at 243 k-points) to 11 s (bands at 320 k-points) on 16 vCPUs (AMD EPYC), summing to 42 s.", "BoltzTraP2, band interpolation and Boltzmann transport (8 atoms, 5 bands, 699 irreducible k-points): 20 s on 4 vCPUs (AMD EPYC).", "Together these used 13 vCPU-minutes."]}}